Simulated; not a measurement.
{"formula": "LiTlCoF6", "space_group": "P4_2nm", "property": "relaxed structure and formation energy", "method": {"name": "r²SCAN+U (U = 2.3 eV on Co)", "program": "our DFT code", "known_error": "On oxides and halides with a U in our tests, it missed measured formation enthalpies by 0.03 eV per atom and volumes by 1% on average. Its competing phases and elements may have used any of our builds. Put on one zero, their energies agreed within 0.13 meV per atom in nine of ten, but about one magnetic run in fifty ended in another state."}, "notes": ["A learned potential took the relaxation's first steps, and DFT finished it. No distortion of lower symmetry was looked for, except any that an order of spins or orbitals brings, so the crystal may be unstable against one.", "The values with spin–orbit coupling rest on a further run, with no atom moved and the spins started along c. All the others leave it out. In our tests on six compounds, our DFT code and VASP differed by 0.01 eV per atom on average in the coupling's effect on the formation energy.", "The hull is built from a list of measured and predicted phases of these elements, in the same method. Most of those were relaxed by a learned potential and then loosely by DFT, which in a few left the potential's cell as it was.", "The energies of the metals with a U, and of O₂, F₂ and Cl₂, each have a shift that is fitted to measured formation enthalpies.", "In our tests on fluorides of Cr and Co, the method favoured the metal's higher valence by about 0.2 eV per metal atom, which bears on the energy above the hull.", "A label such as F1 counts that element's sites, in the structure's order.", "The formation energy is relative to bcc Li, hcp Tl, Co's fitted energy and F₂'s fitted energy.", "Our list of phases has no other structure of this formula, so none was compared.", "Its gap is called direct or indirect in the zone of the magnetic cell, which is twice as large as the crystal's primitive cell and folds its bands.", "In our tests on five chlorides and bromides, the gap in r²SCAN with a U was up to 1.5 eV too narrow. We have tested no fluoride, whose gap may be several eV too narrow.", "r²SCAN+U can choose the wrong magnetic order, or give one to a crystal that really has none."], "caution": "Some of these results are doubtful; see the notes after them.", "structure": {"cell": {"a": 4.819, "c": 9.719}, "sites": [["Li", "2a", 0, 0, 0], ["Tl", "2a", 0, 0, 0.3342], ["Co", "2a", 0, 0, 0.6676], ["F", "4c", 0.1829, 0.1829, 0.8346], ["F", "4c", 0.1993, 0.1993, 0.5098], ["F", "4c", 0.203, 0.203, 0.1609]], "relaxed_in": "r²SCAN+U (U = 2.3 eV on Co)", "before_relaxation": {"source": "a calculated one from the Alexandria database", "space_group": "P4_2nm", "cell": {"a": 4.903, "c": 9.84}, "sites": [["Li", "2a", 0, 0, 0], ["Tl", "2a", 0, 0, 0.3338], ["Co", "2a", 0, 0, 0.6677], ["F", "4c", 0.183, 0.183, 0.8332], ["F", "4c", 0.1974, 0.1974, 0.5105], ["F", "4c", 0.2045, 0.2045, 0.1612]]}}, "values": {"formation_energy_eV_per_atom": -2.391, "energy_above_hull_meV_per_atom": 25, "band_gap_eV": 1.81, "gap_is_direct": true, "least_direct_gap_eV": 1.81, "density_g_per_cm3": 5.65, "volume_Å3_per_atom": 12.54, "magnetic_order": "antiferromagnetic", "kind_of_order_is_decided_in_this_method": false, "net_moment_μB_per_formula_unit": 0.0, "formation_energy_with_spin_orbit_eV_per_atom": -2.376, "band_gap_with_spin_orbit_eV": 1.82, "dimensions_of_bonding": 3, "is_polar": true, "nearest_neighbours_Å": {"Co–F": 2.03, "Li–F": 2.03, "Tl–F": 2.16}, "neighbours": {"Li": "6 F (2 at 2.03, 2 at 2.05 and 2 at 2.09 Å) [LiF₆ octahedron, angles 76 to 101°]", "Tl": "6 F (2 at 2.16 and 4 at 2.18 Å) [TlF₆ octahedron, angles 77 to 102°]", "Co": "6 F (2 at 2.03 and 4 at 2.05 Å) [CoF₆ octahedron, angles 75 to 101°]", "F1": "1 Li at 2.03 Å, 1 Co at 2.05 Å and 1 Tl at 2.16 Å", "F2": "1 Co at 2.05 Å, 1 Li at 2.05 Å and 1 Tl at 2.18 Å", "F3": "1 Co at 2.03 Å, 1 Li at 2.09 Å and 1 Tl at 2.18 Å"}, "shortest_distances_of_other_pairs_Å": {"Li–Co": 3.23, "Tl–Co": 3.24, "Li–Tl": 3.25}, "lowest_mixture_of_other_formulas": [{"formula": "LiTlF4", "space_group": "I4_1/a", "share_of_atoms": 0.667, "formation_energy_eV_per_atom": -2.443, "structure_is_from": "OQMD"}, {"formula": "CoF2", "space_group": "P4_2/mnm", "share_of_atoms": 0.333, "formation_energy_eV_per_atom": -2.363, "structure_is_from": "the Materials Project"}], "energy_above_that_mixture_meV_per_atom": 25}, "notes_on_the_results": {"notes": ["The lowest orders that were compared lie within 1 meV per magnetic atom of each other, so in this method the crystal would order only below about 10 K, if at all, unless other pairs of spins couple more strongly.", "Through its 6 F, Li shares edges with 1 Tl and 1 Co, and corners with 4 Tl and 4 Co. Through its 6 F, Tl shares edges with 1 Li and 1 Co, and corners with 4 Li and 4 Co. Through its 6 F, Co shares edges with 1 Li and 1 Tl, and corners with 4 Li and 4 Tl.", "The magnetic order is undecided, since the lowest states are too close to rank with confidence.", "The gap depends on the order: in r²SCAN+U and on the same k-points, another state, with a net moment of 3.0 μB per formula unit, has a gap that is 0.08 eV narrower.", "Occupations of the d shells' natural orbitals, out of 1 for each spin, with U = 2.3 eV on Co: Co, majority 1.00 × 4, 0.99 and minority 1.00, 0.99, 0.09, 0.08, 0.03.", "The electrons with a U may settle in several states, and this is the lowest that a search found in this cell."]}, "run_times": {"relaxation_and_ground_state": ["The learned potential PET-OMat, first guess at the structure, which DFT may not use (18 atoms): 7 s on 4 vCPUs (Intel Xeon).", "Our DFT code, r²SCAN+U single point, 14 runs: from 16 s (18 atoms, 32 k-points, light settings) to 57 s (36 atoms, 16 k-points, spin-polarised, light settings) on 4 vCPUs (Intel Xeon), summing to 6.8 min.", "Our DFT code, r²SCAN+U single point, 4 runs (spin-polarised): from 11 s (36 atoms, 16 k-points, light settings) to 52 s (36 atoms, 96 k-points) on 16 vCPUs, summing to 94 s.", "Our DFT code, r²SCAN+U search for the lowest filling of the orbitals, 2 runs (spin-polarised, light settings): 46 s (36 atoms, 12 k-points) and 1.7 min (18 atoms, 18 k-points) on 4 vCPUs (Intel Xeon).", "Our DFT code, r²SCAN+U relaxation (18 atoms, 75 k-points, spin-polarised, 5 steps): 18 s on 16 vCPUs (Intel Xeon).", "Our DFT code, r²SCAN+U single point with band energies, 3 runs (36 atoms, spin-polarised): from 26 s (12 k-points, bands at 12 k-points) to 2.0 min (96 k-points, bands at 74 k-points) on 16 vCPUs (Intel Xeon), summing to 3.8 min.", "Our DFT code, r²SCAN+U+SOC single point with band energies (36 atoms, 12 k-points, bands at 12 k-points): 72 s on 16 vCPUs (Intel Xeon).", "Together these used 2.5 vCPU-hours."]}}